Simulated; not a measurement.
{"formula": "Rb2RuTa3O12", "space_group": "R-3m", "property": "Bader charges", "method": {"name": "r²SCAN, with Bader's analysis of the density", "program": "our DFT code", "known_error": "In our tests on over 100 crystals, our DFT code's and VASP's mean charges of an element differed by 0.01 e in the median, and by about 0.3 e at most, in perchlorates, where our DFT code's match a calculation with all the electrons."}, "notes": ["Sites are numbered by element in the order of the structure's list, and are given only where an element's atoms differ by 0.05 e or more.", "A Bader charge is not an oxidation state: in a salt it's usually smaller, and in an alloy it also counts how the atoms share the space.", "Our own script averages the atoms' charges, and gives any maximum of the density on a bond between two like atoms of a non-metal or metalloid to those atoms.", "The values leave out spin–orbit coupling.", "The remaining notes are on the crystal's structure and ground state.", "The magnetic orders were compared without spin–orbit coupling, which is strong on Ru, and can change which is lowest.", "r²SCAN can choose the wrong magnetic order, or give one to a crystal that really has none."], "caution": "The crystal's structure or ground state is in some doubt; see the notes after the results.", "structure": {"cell": {"a": 7.372, "c": 17.78}, "sites": [["Rb", "6c", 0, 0, 0.3823], ["Ru", "3a", 0, 0, 0], ["Ta", "9d", 0.5, 0, 0.5], ["O", "18h", 0.12, 0.88, 0.9401], ["O", "18h", 0.1258, 0.8742, 0.189]], "relaxed_in": "r²SCAN", "starting_structure": "a calculated one from the Alexandria database"}, "values": {"mean_charges_e": {"Rb": 0.92, "Ru": 2.45, "Ta": 3.06, "O": -1.12}, "charges_of_unlike_sites_e": {"O1": -1.01, "O2": -1.24}, "mean_basin_volumes_Å3": {"Rb": 29.8, "Ru": 8.8, "Ta": 8.9, "O": 15.2}}, "ground_state": {"method": "r²SCAN", "program": "our DFT code", "energy_above_hull_meV_per_atom": 45, "magnetic_order": "ferromagnetic", "kind_of_order_is_decided_in_this_method": false}, "notes_on_the_results": {"notes": ["The remaining notes are on the crystal's structure and ground state.", "The magnetic order is undecided, since the lowest states are too close to rank with confidence. The spins lie 7.3 Å or more apart and hardly couple, so they would be paramagnetic at all but the lowest temperatures.", "The gap depends on the order: in r²SCAN and on the same k-points, another state, with opposed spins and no net moment, has a gap that is 0.11 eV wider.", "Without a U, the gap in r²SCAN of a compound with moments on an open d shell can be several times too narrow."]}, "run_times": {"this_property": ["Our DFT code, r²SCAN single point with Bader charges (18 atoms, 196 k-points, spin-polarised): 34 s on 16 vCPUs (Intel Xeon)."]}}